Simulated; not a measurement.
{"formula": "ZrNi2Al5", "space_group": "I4/mmm", "property": "optical response and colour of a metal", "method": {"name": "r²SCAN", "program": "dft", "known_error": "In our tests on 21 metals, its reflectance near 633 nm missed the measured one by 4 percentage points in the median, but by 19 to 28 in copper, TiN and AuAl₂, and in an earlier test by 38 in VN."}, "notes": ["The spectrum is that of independent particles, without local fields or spin–orbit coupling. The free electrons' damping isn't calculated, but taken as 0.1 eV. The transitions between bands are smeared by 0.1 eV, and their lifetimes, which would smooth peaks and dips, are left out.", "A reflectance is a flat surface's at normal incidence, and the colour is that of its mirror reflection in daylight. They and ε are means over polarisations. The film is free-standing and has that mean ε, and the sunlight is AM1.5G. The sphere is far smaller than the wavelength, and a value for a range is a mean over photon energy. The dip is the lowest clear local minimum from 390 to 750 nm, and its place is only rough.", "The lowest plasmon is taken as the first energy at which ε₁ rises through zero with an ε₂ under 2, or under 5 if that zero is sharp. The strongest peak of energy loss can lie far higher. Over 8 eV ε₁ often grazes zero, so the plasmon can be many eV wide, and another zero could have counted. Its energy hasn't been tested against measurement."], "structure": {"cell": {"a": 3.999, "c": 14.469}, "sites": [["Zr", "2a", 0, 0, 0], ["Ni", "4e", 0, 0, 0.2395], ["Al", "2b", 0, 0, 0.5], ["Al", "8g", 0, 0.5, 0.1483]], "relaxed_in": "r²SCAN", "starting_structure": "a calculated one from the Materials Project"}, "values": {"unscreened_plasma_energy_of_free_electrons_eV": 4.2, "least_unscreened_plasma_energy_over_polarisations_eV": 2.91, "polarisation_of_plasmon_and_onset": "across c", "lowest_plasmon_eV": 17.3, "interband_onset_eV": null, "reflectance_percent": {"450 nm": 46, "550 nm": 49, "633 nm": 51, "650 nm": 52}, "permittivity_at_633_nm": {"ε1": 3.0, "ε2": 20}, "dip_in_reflectance": {"wavelength_nm": 440, "reflectance_percent": 46}, "interband_ε2": {"0.5 eV": 32, "0.75 eV": 32, "1 eV": 30, "1.25 eV": 26, "1.5 eV": 22, "2 eV": 19, "3 eV": 18, "5 eV": 12}, "colour_CIELAB": {"L*": 76, "a*": 0, "b*": 3, "C*": 3}, "sunlight_absorbed_by_an_opaque_piece_percent": 45, "daylight_through_a_10_nm_film_percent": 24, "width_of_hyperbolic_range_eV": 0.0, "absorption_of_a_small_sphere_in_water_um2_per_um3": {"400 to 700 nm": 13, "700 to 1350 nm": 5.3}, "mean_interband_ε2_from_800_to_2500_nm": 28}, "ground_state": {"method": "r²SCAN", "program": "dft", "energy_above_hull_meV_per_atom": 3, "magnetic_order": "none"}, "notes_on_the_results": {"notes": ["The free electrons' plasma energy is 4.20 eV (4.7 across c and 2.9 along c). The plasmon is given for light polarised across c, where the crystal conducts best. That polarisation's ε₁ first rises through zero at 0.99 eV, but with an ε₂ of 32 that is too damped to count as a plasmon. The lowest zero that is sharp, or has little loss, is the plasmon at 17.30 eV.", "For light polarised across c, the ε₂ of the transitions between bands is already over 1 at 0.3 eV, the lowest energy that is looked at, so no onset is given. A clear window, in which it stays under 1 just above the plasmon, is looked for only where the plasmon lies under 5 eV.", "At 633 nm, depending on the polarisation, it reflects 50% across c and 54% along c, a contrast of 4 points.", "The absorption of a small sphere of it in water has no strong, clear peak between 0.5 and 5 eV, but rises to 46 μm² per μm³ by 5 eV. The sphere's plasmon needs ε₁ near −3.5 and a small ε₂.", "From 3.41 eV to 4.24 eV, ε₁ is negative for one polarisation and positive for another, and that is the widest of several such stretches. But to count as hyperbolic it has to be larger in size than ε₂ in both, and no such range is 0.05 eV wide. Within that stretch it comes nearest at 3.63 eV, where ε is 2.9 + 17i across c and −3.4 + 19i along c."]}, "run_times": {"this_property": ["r²SCAN single point with independent-particle optics (8 atoms, 512 k-points, 51 empty bands): 8.3 min on 4 vCPUs (AMD EPYC)."]}}